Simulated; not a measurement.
{"material": "amorphous Hf₂Sc₂O₇ on GaN", "family": "amorphous insulators on GaN and silicon carbide", "design": {"channel": "GaN", "host": "Hf", "guest": "Sc", "share": 0.5, "nitrogen": 0}, "what": "one periodic stack of amorphous Hf₂Sc₂O₇ and GaN(0001), with two interfaces", "formula": "Ga120Hf20Sc20H18N120O79", "method": "Quenched from the melt with the learned potential PET-MAD, and partly relaxed in r²SCAN with the channel's inner planes held. The barriers use this stack's line-up, HSE06 edges for the channel, and dielectric-dependent PBE0 edges for the vibrating glass. The channel is two mirrored halves, whose backs are capped with hydrogen and face each other across a gap.", "check_against_measurements": {"summary": "Barriers for holes were compared with 18 photoemission values from three groups, mostly of simple oxides on GaN. A change of insulator within one group's values was 0.63 eV off, against 1.03 eV for predicting no change, but among the metal oxides alone it was hardly better than predicting no change. Barriers for electrons failed the same check (1.6 eV off, no better than no change), and oxynitrides, the interface's own dipole and the other properties are unchecked.", "properties": {"barrier for holes": {"bar": "missed, with an error in a change of 0.63 eV, where 0.5 was allowed and predicting no change gives 1.03", "least_change_taken_as_resolved": "0.65 eV"}}, "failed": {"barrier for electrons": "an error in a change of 1.63 eV, against a bar of 0.50 and 1.60 for predicting no change"}}, "known_limit": "Against 12 measured cases on GaN and SiC, ten of this method's conduction edges were within about 0.8 eV, as often high as low. MgO's was about 3 eV too low, and that of an oxide of Al and Ti 1.5 eV too high. So a change in the barrier for electrons between insulators was no better than predicting none.", "caveats": ["By our own rule, a cell is partly crystallised if its cations' strongest Bragg peak is over half a perfect crystal's. Glassy ones have 0.15 to 0.4 of it, and some lie between.", "The hybrid's gaps of these glasses can miss those of real films by about 2 eV either way. Silica's is 9.9 eV against a measured 8.9 (Afanas'ev and Stesmans, 2000), and MgO's barriers on GaN are 2.3 eV for holes and 0.1 for electrons, against a measured 1.2 and 2.8 (Supardan and colleagues, 2019)."], "against_photoemission": "This very pair wasn't compared. In the check's HfO₂ on GaN, the barrier for holes is 0.31 eV above the median of 2 series of measurements (whose values span 1.3 eV). This design may miss by another amount.", "quench_ps": 13.8, "partly_crystallised": false, "strongest_bragg_peak_of_the_cations": 0.256, "barriers_ev": {"electrons": 1.657, "holes": 1.267}, "r2scan_gap_at_one_k_point_ev": 2.394, "largest_force_left_ev_angstrom": 0.052, "structure_from_learned_potential": {"lattice_angstrom": [[9.567, 5.524, 0.0], [-9.567, 5.524, 0.0], [0.0, 0.0, 44.37]], "sites_fractional": [["Ga", 0.9982, 0.5022, 0.632], ["Ga", 0.1665, 0.8347, 0.6319], ["Ga", 0.9945, 0.9977, 0.6328], ["Ga", 0.1655, 0.3331, 0.6327], ["Ga", 0.326, 0.6676, 0.6319], ["Ga", 0.3322, 0.1686, 0.632], ["Ga", 0.4984, 0.504, 0.6304], ["Ga", 0.6627, 0.839, 0.6314], ["Ga", 0.4994, 0.0027, 0.6306], ["Ga", 0.6614, 0.3354, 0.632], ["Ga", 0.8291, 0.6672, 0.6331], ["Ga", 0.8344, 0.1708, 0.6334], ["N", 0.162, 0.6676, 0.617], ["N", 0.3321, 0.0024, 0.6174], ["N", 0.1635, 0.1639, 0.6183], ["N", 0.3293, 0.5015, 0.6178], ["N", 0.494, 0.8331, 0.6175], ["N", 0.4967, 0.3356, 0.6171], ["N", 0.6647, 0.6718, 0.6175], ["N", 0.8316, 0.0041, 0.6175], ["N", 0.6678, 0.1708, 0.6182], ["N", 0.8301, 0.5014, 0.6182], ["N", 0.9985, 0.8333, 0.6186], ["N", 0.9994, 0.3359, 0.6183], ["Ga", 0.1661, 0.6667, 0.5735], ["Ga", 0.3329, 0.0003, 0.5737], ["Ga", 0.1662, 0.166, 0.5742], ["Ga", 0.3324, 0.4999, 0.5739], ["Ga", 0.4992, 0.8329, 0.5736], ["Ga", 0.4996, 0.3333, 0.5735], ["Ga", 0.6669, 0.6676, 0.5737], ["Ga", 0.8335, 0.0009, 0.5738], ["Ga", 0.6675, 0.1675, 0.574], ["Ga", 0.8332, 0.5004, 0.5742], ["Ga", 0.9998, 0.8333, 0.5743], ["Ga", 0.9999, 0.3335, 0.5742], ["N", 0.0, 0.5, 0.5594], ["N", 0.1667, 0.8333, 0.5594], ["N", 0.0, 0.0, 0.5594], ["N", 0.1667, 0.3333, 0.5594], ["N", 0.3333, 0.6667, 0.5594], ["N", 0.3333, 0.1667, 0.5594], ["N", 0.5, 0.5, 0.5594], ["N", 0.6667, 0.8333, 0.5594], ["N", 0.5, 0.0, 0.5594], ["N", 0.6667, 0.3333, 0.5594], ["N", 0.8333, 0.6667, 0.5594], ["N", 0.8333, 0.1667, 0.5594], ["Ga", 0.0, 0.5, 0.5153], ["Ga", 0.1667, 0.8333, 0.5153], ["Ga", 0.0, 0.0, 0.5153], ["Ga", 0.1667, 0.3333, 0.5153], ["Ga", 0.3333, 0.6667, 0.5153], ["Ga", 0.3333, 0.1667, 0.5153], ["Ga", 0.5, 0.5, 0.5153], ["Ga", 0.6667, 0.8333, 0.5153], ["Ga", 0.5, 0.0, 0.5153], ["Ga", 0.6667, 0.3333, 0.5153], ["Ga", 0.8333, 0.6667, 0.5153], ["Ga", 0.8333, 0.1667, 0.5153], ["N", 0.1667, 0.6667, 0.5009], ["N", 0.3333, 1.0, 0.5009], ["N", 0.1667, 0.1667, 0.5009], ["N", 0.3333, 0.5, 0.5009], ["N", 0.5, 0.8333, 0.5009], ["N", 0.5, 0.3333, 0.5009], ["N", 0.6667, 0.6667, 0.5009], ["N", 0.8333, 1.0, 0.5009], ["N", 0.6667, 0.1667, 0.5009], ["N", 0.8333, 0.5, 0.5009], ["N", 0.0, 0.8333, 0.5009], ["N", 1.0, 0.3333, 0.5009], ["Ga", 0.1667, 0.6667, 0.4568], ["Ga", 0.3333, 1.0, 0.4568], ["Ga", 0.1667, 0.1667, 0.4568], ["Ga", 0.3333, 0.5, 0.4568], ["Ga", 0.5, 0.8333, 0.4568], ["Ga", 0.5, 0.3333, 0.4568], ["Ga", 0.6667, 0.6667, 0.4568], ["Ga", 0.8333, 1.0, 0.4568], ["Ga", 0.6667, 0.1667, 0.4568], ["Ga", 0.8333, 0.5, 0.4568], ["Ga", 0.0, 0.8333, 0.4568], ["Ga", 1.0, 0.3333, 0.4568], ["N", 0.0, 0.5, 0.4423], ["N", 0.1667, 0.8333, 0.4423], ["N", 0.0, 0.0, 0.4423], ["N", 0.1667, 0.3333, 0.4423], ["N", 0.3333, 0.6667, 0.4423], ["N", 0.3333, 0.1667, 0.4423], ["N", 0.5, 0.5, 0.4423], ["N", 0.6667, 0.8333, 0.4423], ["N", 0.5, 0.0, 0.4423], ["N", 0.6667, 0.3333, 0.4423], ["N", 0.8333, 0.6667, 0.4423], ["N", 0.8333, 0.1667, 0.4423], ["Ga", 0.0, 0.5, 0.3982], ["Ga", 0.1667, 0.8333, 0.3982], ["Ga", 0.0, 0.0, 0.3982], ["Ga", 0.1667, 0.3333, 0.3982], ["Ga", 0.3333, 0.6667, 0.3982], ["Ga", 0.3333, 0.1667, 0.3982], ["Ga", 0.5, 0.5, 0.3982], ["Ga", 0.6667, 0.8333, 0.3982], ["Ga", 0.5, 0.0, 0.3982], ["Ga", 0.6667, 0.3333, 0.3982], ["Ga", 0.8333, 0.6667, 0.3982], ["Ga", 0.8333, 0.1667, 0.3982], ["N", 0.1667, 0.6667, 0.3838], ["N", 0.3333, 1.0, 0.3838], ["N", 0.1667, 0.1667, 0.3838], ["N", 0.3333, 0.5, 0.3838], ["N", 0.5, 0.8333, 0.3838], ["N", 0.5, 0.3333, 0.3838], ["N", 0.6667, 0.6667, 0.3838], ["N", 0.8333, 1.0, 0.3838], ["N", 0.6667, 0.1667, 0.3838], ["N", 0.8333, 0.5, 0.3838], ["N", 0.0, 0.8333, 0.3838], ["N", 1.0, 0.3333, 0.3838], ["H", 0.3333, 1.0, 0.3608], ["H", 0.1667, 0.1667, 0.3608], ["H", 0.3333, 0.5, 0.3608], ["H", 0.5, 0.8333, 0.3608], ["H", 0.6667, 0.6667, 0.3608], ["H", 0.6667, 0.1667, 0.3608], ["H", 0.8333, 0.5, 0.3608], ["H", 0.0, 0.8333, 0.3608], ["H", 1.0, 0.3333, 0.3608], ["Ga", 0.0014, 0.5001, 0.9992], ["Ga", 0.1711, 0.8372, 0.0001], ["Ga", 0.0049, 0.0061, 0.0021], ["Ga", 0.1762, 0.3411, 0.9994], ["Ga", 0.3377, 0.6705, 0.9984], ["Ga", 0.3351, 0.1682, 0.9997], ["Ga", 0.5064, 0.5065, 0.9995], ["Ga", 0.6745, 0.8384, 0.0008], ["Ga", 0.505, 0.0032, 0.9998], ["Ga", 0.674, 0.3347, 0.0015], ["Ga", 0.8384, 0.6633, 0.001], ["Ga", 0.8399, 0.17, 0.0003], ["N", 0.169, 0.6683, 0.0133], ["N", 0.3379, 0.0035, 0.0147], ["N", 0.1738, 0.1737, 0.0147], ["N", 0.3413, 0.5073, 0.0145], ["N", 0.5053, 0.8363, 0.0136], ["N", 0.5038, 0.3365, 0.0131], ["N", 0.6738, 0.6703, 0.0145], ["N", 0.8378, 0.0036, 0.0156], ["N", 0.6715, 0.1666, 0.0148], ["N", 0.8379, 0.4998, 0.0158], ["N", 0.0027, 0.8346, 0.0141], ["N", 0.007, 0.3371, 0.0144], ["Ga", 0.167, 0.6665, 0.0578], ["Ga", 0.3339, 0.0005, 0.0585], ["Ga", 0.1683, 0.1685, 0.0587], ["Ga", 0.3342, 0.5011, 0.0583], ["Ga", 0.5005, 0.8335, 0.0581], ["Ga", 0.5002, 0.3338, 0.058], ["Ga", 0.6674, 0.667, 0.0585], ["Ga", 0.8339, 0.0008, 0.0591], ["Ga", 0.6673, 0.1661, 0.0587], ["Ga", 0.8343, 0.4999, 0.0592], ["Ga", 0.0002, 0.8331, 0.0585], ["Ga", 0.0011, 0.3341, 0.0582], ["N", 0.0, 0.5, 0.073], ["N", 0.1667, 0.8333, 0.073], ["N", 0.0, 0.0, 0.073], ["N", 0.1667, 0.3333, 0.073], ["N", 0.3333, 0.6667, 0.073], ["N", 0.3333, 0.1667, 0.073], ["N", 0.5, 0.5, 0.073], ["N", 0.6667, 0.8333, 0.073], ["N", 0.5, 0.0, 0.073], ["N", 0.6667, 0.3333, 0.073], ["N", 0.8333, 0.6667, 0.073], ["N", 0.8333, 0.1667, 0.073], ["Ga", 0.0, 0.5, 0.1171], ["Ga", 0.1667, 0.8333, 0.1171], ["Ga", 0.0, 0.0, 0.1171], ["Ga", 0.1667, 0.3333, 0.1171], ["Ga", 0.3333, 0.6667, 0.1171], ["Ga", 0.3333, 0.1667, 0.1171], ["Ga", 0.5, 0.5, 0.1171], ["Ga", 0.6667, 0.8333, 0.1171], ["Ga", 0.5, 0.0, 0.1171], ["Ga", 0.6667, 0.3333, 0.1171], ["Ga", 0.8333, 0.6667, 0.1171], ["Ga", 0.8333, 0.1667, 0.1171], ["N", 0.1667, 0.6667, 0.1315], ["N", 0.3333, 1.0, 0.1315], ["N", 0.1667, 0.1667, 0.1315], ["N", 0.3333, 0.5, 0.1315], ["N", 0.5, 0.8333, 0.1315], ["N", 0.5, 0.3333, 0.1315], ["N", 0.6667, 0.6667, 0.1315], ["N", 0.8333, 1.0, 0.1315], ["N", 0.6667, 0.1667, 0.1315], ["N", 0.8333, 0.5, 0.1315], ["N", 0.0, 0.8333, 0.1315], ["N", 1.0, 0.3333, 0.1315], ["Ga", 0.1667, 0.6667, 0.1756], ["Ga", 0.3333, 1.0, 0.1756], ["Ga", 0.1667, 0.1667, 0.1756], ["Ga", 0.3333, 0.5, 0.1756], ["Ga", 0.5, 0.8333, 0.1756], ["Ga", 0.5, 0.3333, 0.1756], ["Ga", 0.6667, 0.6667, 0.1756], ["Ga", 0.8333, 1.0, 0.1756], ["Ga", 0.6667, 0.1667, 0.1756], ["Ga", 0.8333, 0.5, 0.1756], ["Ga", 0.0, 0.8333, 0.1756], ["Ga", 1.0, 0.3333, 0.1756], ["N", 0.0, 0.5, 0.19], ["N", 0.1667, 0.8333, 0.19], ["N", 0.0, 0.0, 0.19], ["N", 0.1667, 0.3333, 0.19], ["N", 0.3333, 0.6667, 0.19], ["N", 0.3333, 0.1667, 0.19], ["N", 0.5, 0.5, 0.19], ["N", 0.6667, 0.8333, 0.19], ["N", 0.5, 0.0, 0.19], ["N", 0.6667, 0.3333, 0.19], ["N", 0.8333, 0.6667, 0.19], ["N", 0.8333, 0.1667, 0.19], ["Ga", 0.0, 0.5, 0.2341], ["Ga", 0.1667, 0.8333, 0.2341], ["Ga", 0.0, 0.0, 0.2341], ["Ga", 0.1667, 0.3333, 0.2341], ["Ga", 0.3333, 0.6667, 0.2341], ["Ga", 0.3333, 0.1667, 0.2341], ["Ga", 0.5, 0.5, 0.2341], ["Ga", 0.6667, 0.8333, 0.2341], ["Ga", 0.5, 0.0, 0.2341], ["Ga", 0.6667, 0.3333, 0.2341], ["Ga", 0.8333, 0.6667, 0.2341], ["Ga", 0.8333, 0.1667, 0.2341], ["N", 0.1667, 0.6667, 0.2486], ["N", 0.3333, 1.0, 0.2486], ["N", 0.1667, 0.1667, 0.2486], ["N", 0.3333, 0.5, 0.2486], ["N", 0.5, 0.8333, 0.2486], ["N", 0.5, 0.3333, 0.2486], ["N", 0.6667, 0.6667, 0.2486], ["N", 0.8333, 1.0, 0.2486], ["N", 0.6667, 0.1667, 0.2486], ["N", 0.8333, 0.5, 0.2486], ["N", 0.0, 0.8333, 0.2486], ["N", 1.0, 0.3333, 0.2486], ["H", 0.3333, 1.0, 0.2716], ["H", 0.1667, 0.1667, 0.2716], ["H", 0.3333, 0.5, 0.2716], ["H", 0.5, 0.8333, 0.2716], ["H", 0.6667, 0.6667, 0.2716], ["H", 0.6667, 0.1667, 0.2716], ["H", 0.8333, 0.5, 0.2716], ["H", 0.0, 0.8333, 0.2716], ["H", 1.0, 0.3333, 0.2716], ["Hf", 0.6938, 0.335, 0.8264], ["O", 0.9395, 0.8415, 0.8455], ["Sc", 0.2788, 0.8056, 0.8624], ["Sc", 0.1072, 0.8585, 0.815], ["O", 0.4254, 0.0484, 0.9024], ["O", 0.8183, 0.0009, 0.7227], ["Hf", 0.3548, 0.003, 0.6983], ["Hf", 0.5038, 0.1809, 0.9364], ["Hf", 0.3996, 0.3556, 0.8145], ["O", 0.072, 0.9949, 0.7906], ["O", 0.3757, 0.7621, 0.8975], ["O", 0.0677, 0.7017, 0.8491], ["O", 0.5075, 0.0123, 0.6724], ["O", 0.3983, 0.5409, 0.7877], ["O", 0.3716, 0.0404, 0.7762], ["O", 0.2328, 0.213, 0.8417], ["Sc", 0.9192, 0.9676, 0.7594], ["O", 0.4772, 0.8652, 0.8433], ["O", 0.6589, 0.5896, 0.7826], ["O", 0.0239, 0.0296, 0.9611], ["O", 0.1952, 0.8373, 0.6733], ["O", 0.8408, 0.1784, 0.6759], ["O", 0.9946, 0.5128, 0.6739], ["O", 0.9984, 0.1764, 0.9064], ["O", 0.7132, 0.8491, 0.959], ["O", 0.2777, 0.9666, 0.8407], ["Sc", 0.4039, 0.6526, 0.8259], ["O", 0.2174, 0.5992, 0.8424], ["Hf", 0.8173, 0.4621, 0.9276], ["O", 0.4043, 0.1761, 0.7283], ["O", 0.3562, 0.1701, 0.6739], ["Sc", 0.6699, 0.0331, 0.701], ["O", 0.5018, 0.297, 0.8501], ["Sc", 0.8354, 0.1666, 0.873], ["O", 0.9313, 0.1384, 0.7822], ["Sc", 0.3533, 0.5334, 0.931], ["Hf", 0.7032, 0.6867, 0.9374], ["O", 0.4871, 0.4986, 0.6721], ["Hf", 0.4866, 0.3527, 0.7003], ["O", 0.6238, 0.7558, 0.8401], ["Sc", 0.5685, 0.822, 0.8813], ["O", 0.0419, 0.2894, 0.8524], ["O", 0.1664, 0.8605, 0.8995], ["Hf", 0.5748, 0.7005, 0.7663], ["O", 0.4933, 0.0091, 0.9578], ["Hf", 0.6533, 0.98, 0.816], ["O", 0.244, 0.2729, 0.783], ["O", 0.8693, 0.3303, 0.9028], ["O", 0.674, 0.1554, 0.8433], ["Hf", 0.7887, 0.8144, 0.6971], ["O", 0.5636, 0.6554, 0.903], ["O", 0.3711, 0.4199, 0.7256], ["Hf", 0.8173, 0.5821, 0.7575], ["Hf", 0.1819, 0.2843, 0.8831], ["Hf", 0.5633, 0.4755, 0.88], ["O", 0.1565, 0.3046, 0.6733], ["Hf", 0.567, 0.1946, 0.7575], ["O", 0.7495, 0.2357, 0.7292], ["Sc", 0.3444, 0.1157, 0.8692], ["O", 0.3429, 0.6873, 0.9567], ["O", 0.7643, 0.6025, 0.9013], ["O", 0.5221, 0.5443, 0.9579], ["O", 0.7207, 0.9913, 0.8988], ["O", 0.9549, 0.5644, 0.7286], ["Hf", 0.0142, 0.1668, 0.6998], ["Sc", 0.0436, 0.4877, 0.873], ["Sc", 0.8175, 0.4015, 0.7001], ["O", 0.3774, 0.3897, 0.902], ["O", 0.7465, 0.8571, 0.788], ["Sc", 0.0414, 0.5675, 0.8093], ["O", 0.808, 0.4057, 0.7827], ["Sc", 0.4015, 0.5862, 0.7], ["O", 0.1815, 0.8573, 0.9584], ["O", 0.5046, 0.0038, 0.7299], ["O", 0.8167, 0.6186, 0.9594], ["Sc", 0.033, 0.1463, 0.82], ["O", 0.4942, 0.8146, 0.7856], ["O", 0.5832, 0.714, 0.7221], ["O", 0.0738, 0.4344, 0.7839], ["O", 0.1979, 0.3796, 0.9584], ["O", 0.536, 0.3025, 0.7929], ["O", 0.7072, 0.5338, 0.8421], ["O", 0.81, 0.6775, 0.6738], ["O", 0.2286, 0.8426, 0.7276], ["Sc", 0.0168, 0.3371, 0.9368], ["O", 0.6095, 0.3475, 0.907], ["Sc", 0.3351, 0.8442, 0.9336], ["O", 0.9686, 0.4716, 0.9581], ["Hf", 0.7696, 0.7178, 0.8212], ["O", 0.2978, 0.6538, 0.6735], ["O", 0.2024, 0.1184, 0.8978], ["Sc", 0.2234, 0.4268, 0.7565], ["O", 0.8469, 0.7677, 0.7384], ["O", 0.3303, 0.1545, 0.9566], ["O", 0.9587, 0.9826, 0.6743], ["O", 0.834, 0.0404, 0.8375], ["O", 0.926, 0.8658, 0.9158], ["Hf", 0.9686, 0.7482, 0.884], ["Hf", 0.8928, 0.2811, 0.7652], ["O", 0.2658, 0.6071, 0.7312], ["Sc", 0.346, 0.8561, 0.7644], ["O", 0.6503, 0.3488, 0.6738], ["Hf", 0.1475, 0.6599, 0.7029], ["O", 0.4262, 0.495, 0.8461], ["O", 0.6556, 0.4164, 0.7308], ["O", 0.0329, 0.3102, 0.7316], ["O", 0.895, 0.4263, 0.8399], ["O", 0.191, 0.7536, 0.7928], ["O", 0.923, 0.6834, 0.7955], ["O", 0.6773, 0.317, 0.9601], ["O", 0.1727, 0.4532, 0.9028], ["O", 0.8641, 0.1672, 0.9594], ["Hf", 0.1375, 0.9868, 0.933], ["O", 0.9901, 0.5923, 0.9026], ["Sc", 0.2387, 0.1119, 0.7613], ["Sc", 0.8601, 0.0179, 0.9333], ["O", 0.6767, 0.1276, 0.7843], ["O", 0.6583, 0.8603, 0.6729], ["O", 0.0934, 0.0835, 0.7309]]}, "structure_after_r2scan": {"lattice_angstrom": [[9.567, 5.524, 0.0], [-9.567, 5.524, 0.0], [0.0, 0.0, 44.37]], "sites_fractional": [["Ga", 0.9964, 0.501, 0.6323], ["Ga", 0.1652, 0.8332, 0.6317], ["Ga", 0.9933, 0.9971, 0.633], ["Ga", 0.1645, 0.3323, 0.6325], ["Ga", 0.3244, 0.6658, 0.6321], ["Ga", 0.3308, 0.1674, 0.6319], ["Ga", 0.4974, 0.5032, 0.6306], ["Ga", 0.6614, 0.8377, 0.6316], ["Ga", 0.4982, 0.0015, 0.6306], ["Ga", 0.6603, 0.3345, 0.6322], ["Ga", 0.828, 0.6668, 0.6332], ["Ga", 0.833, 0.17, 0.6333], ["N", 0.1606, 0.666, 0.617], ["N", 0.3313, 0.0013, 0.6174], ["N", 0.1622, 0.163, 0.6183], ["N", 0.3287, 0.5008, 0.6178], ["N", 0.4927, 0.8318, 0.6176], ["N", 0.4956, 0.3348, 0.6172], ["N", 0.6638, 0.6709, 0.6176], ["N", 0.8303, 0.003, 0.6177], ["N", 0.6664, 0.17, 0.6183], ["N", 0.8287, 0.5007, 0.6183], ["N", 0.9973, 0.8328, 0.6187], ["N", 0.9984, 0.3352, 0.6183], ["Ga", 0.1658, 0.6664, 0.5736], ["Ga", 0.3329, 0.0002, 0.5736], ["Ga", 0.1659, 0.1659, 0.5742], ["Ga", 0.3324, 0.5, 0.5739], ["Ga", 0.4989, 0.8327, 0.5737], ["Ga", 0.4995, 0.3333, 0.5736], ["Ga", 0.6668, 0.6675, 0.5738], ["Ga", 0.8333, 0.0008, 0.574], ["Ga", 0.6675, 0.1676, 0.574], ["Ga", 0.8329, 0.5004, 0.5742], ["Ga", 0.9996, 0.8333, 0.5743], ["Ga", 0.9998, 0.3336, 0.5742], ["N", 0.0, 0.5, 0.5594], ["N", 0.1667, 0.8333, 0.5594], ["N", 0.0, 0.0, 0.5594], ["N", 0.1667, 0.3333, 0.5594], ["N", 0.3333, 0.6667, 0.5594], ["N", 0.3333, 0.1667, 0.5594], ["N", 0.5, 0.5, 0.5594], ["N", 0.6667, 0.8333, 0.5594], ["N", 0.5, 0.0, 0.5594], ["N", 0.6667, 0.3333, 0.5594], ["N", 0.8333, 0.6667, 0.5594], ["N", 0.8333, 0.1667, 0.5594], ["Ga", 0.0, 0.5, 0.5153], ["Ga", 0.1667, 0.8333, 0.5153], ["Ga", 0.0, 0.0, 0.5153], ["Ga", 0.1667, 0.3333, 0.5153], ["Ga", 0.3333, 0.6667, 0.5153], ["Ga", 0.3333, 0.1667, 0.5153], ["Ga", 0.5, 0.5, 0.5153], ["Ga", 0.6667, 0.8333, 0.5153], ["Ga", 0.5, 0.0, 0.5153], ["Ga", 0.6667, 0.3333, 0.5153], ["Ga", 0.8333, 0.6667, 0.5153], ["Ga", 0.8333, 0.1667, 0.5153], ["N", 0.1667, 0.6667, 0.5009], ["N", 0.3333, 1.0, 0.5009], ["N", 0.1667, 0.1667, 0.5009], ["N", 0.3333, 0.5, 0.5009], ["N", 0.5, 0.8333, 0.5009], ["N", 0.5, 0.3333, 0.5009], ["N", 0.6667, 0.6667, 0.5009], ["N", 0.8333, 1.0, 0.5009], ["N", 0.6667, 0.1667, 0.5009], ["N", 0.8333, 0.5, 0.5009], ["N", 0.0, 0.8333, 0.5009], ["N", 1.0, 0.3333, 0.5009], ["Ga", 0.1667, 0.6667, 0.4568], ["Ga", 0.3333, 1.0, 0.4568], ["Ga", 0.1667, 0.1667, 0.4568], ["Ga", 0.3333, 0.5, 0.4568], ["Ga", 0.5, 0.8333, 0.4568], ["Ga", 0.5, 0.3333, 0.4568], ["Ga", 0.6667, 0.6667, 0.4568], ["Ga", 0.8333, 1.0, 0.4568], ["Ga", 0.6667, 0.1667, 0.4568], ["Ga", 0.8333, 0.5, 0.4568], ["Ga", 0.0, 0.8333, 0.4568], ["Ga", 1.0, 0.3333, 0.4568], ["N", 0.0, 0.5, 0.4423], ["N", 0.1667, 0.8333, 0.4423], ["N", 0.0, 0.0, 0.4423], ["N", 0.1667, 0.3333, 0.4423], ["N", 0.3333, 0.6667, 0.4423], ["N", 0.3333, 0.1667, 0.4423], ["N", 0.5, 0.5, 0.4423], ["N", 0.6667, 0.8333, 0.4423], ["N", 0.5, 0.0, 0.4423], ["N", 0.6667, 0.3333, 0.4423], ["N", 0.8333, 0.6667, 0.4423], ["N", 0.8333, 0.1667, 0.4423], ["Ga", 0.0, 0.5, 0.3982], ["Ga", 0.1667, 0.8333, 0.3982], ["Ga", 0.0, 0.0, 0.3982], ["Ga", 0.1667, 0.3333, 0.3982], ["Ga", 0.3333, 0.6667, 0.3982], ["Ga", 0.3333, 0.1667, 0.3982], ["Ga", 0.5, 0.5, 0.3982], ["Ga", 0.6667, 0.8333, 0.3982], ["Ga", 0.5, 0.0, 0.3982], ["Ga", 0.6667, 0.3333, 0.3982], ["Ga", 0.8333, 0.6667, 0.3982], ["Ga", 0.8333, 0.1667, 0.3982], ["N", 0.1667, 0.6667, 0.3838], ["N", 0.3333, 1.0, 0.3838], ["N", 0.1667, 0.1667, 0.3838], ["N", 0.3333, 0.5, 0.3838], ["N", 0.5, 0.8333, 0.3838], ["N", 0.5, 0.3333, 0.3838], ["N", 0.6667, 0.6667, 0.3838], ["N", 0.8333, 1.0, 0.3838], ["N", 0.6667, 0.1667, 0.3838], ["N", 0.8333, 0.5, 0.3838], ["N", 0.0, 0.8333, 0.3838], ["N", 1.0, 0.3333, 0.3838], ["H", 0.3333, 1.0, 0.3608], ["H", 0.1667, 0.1667, 0.3608], ["H", 0.3333, 0.5, 0.3608], ["H", 0.5, 0.8333, 0.3608], ["H", 0.6667, 0.6667, 0.3608], ["H", 0.6667, 0.1667, 0.3608], ["H", 0.8333, 0.5, 0.3608], ["H", 0.0, 0.8333, 0.3608], ["H", 1.0, 0.3333, 0.3608], ["Ga", 0.9994, 0.4958, 0.9988], ["Ga", 0.1697, 0.834, 0.9999], ["Ga", 0.0039, 0.0013, 0.0011], ["Ga", 0.1751, 0.3379, 0.9995], ["Ga", 0.3365, 0.6663, 0.9994], ["Ga", 0.3327, 0.1637, 0.9992], ["Ga", 0.5037, 0.5021, 0.9998], ["Ga", 0.6735, 0.8348, 0.0012], ["Ga", 0.5038, 0.9995, 0.0004], ["Ga", 0.6717, 0.3311, 0.0013], ["Ga", 0.8375, 0.6597, 0.0017], ["Ga", 0.839, 0.1654, 0.0004], ["N", 0.1671, 0.6647, 0.0132], ["N", 0.3364, 0.0001, 0.0148], ["N", 0.1717, 0.1696, 0.0143], ["N", 0.3395, 0.5033, 0.0149], ["N", 0.5044, 0.8331, 0.014], ["N", 0.5018, 0.3324, 0.0131], ["N", 0.6718, 0.6662, 0.0148], ["N", 0.8379, 0.9999, 0.0156], ["N", 0.671, 0.1638, 0.0147], ["N", 0.8364, 0.4948, 0.0159], ["N", 0.0023, 0.8316, 0.0143], ["N", 0.0057, 0.3338, 0.0143], ["Ga", 0.1663, 0.666, 0.0577], ["Ga", 0.3337, 0.0002, 0.0584], ["Ga", 0.1677, 0.1678, 0.0583], ["Ga", 0.334, 0.5005, 0.0584], ["Ga", 0.5004, 0.8333, 0.0582], ["Ga", 0.4998, 0.3332, 0.0579], ["Ga", 0.6671, 0.6665, 0.0586], ["Ga", 0.8339, 0.0003, 0.059], ["Ga", 0.6674, 0.166, 0.0585], ["Ga", 0.8341, 0.4991, 0.0591], ["Ga", 0.0004, 0.8332, 0.0584], ["Ga", 0.001, 0.3337, 0.0581], ["N", 0.0, 0.5, 0.073], ["N", 0.1667, 0.8333, 0.073], ["N", 0.0, 0.0, 0.073], ["N", 0.1667, 0.3333, 0.073], ["N", 0.3333, 0.6667, 0.073], ["N", 0.3333, 0.1667, 0.073], ["N", 0.5, 0.5, 0.073], ["N", 0.6667, 0.8333, 0.073], ["N", 0.5, 0.0, 0.073], ["N", 0.6667, 0.3333, 0.073], ["N", 0.8333, 0.6667, 0.073], ["N", 0.8333, 0.1667, 0.073], ["Ga", 0.0, 0.5, 0.1171], ["Ga", 0.1667, 0.8333, 0.1171], ["Ga", 0.0, 0.0, 0.1171], ["Ga", 0.1667, 0.3333, 0.1171], ["Ga", 0.3333, 0.6667, 0.1171], ["Ga", 0.3333, 0.1667, 0.1171], ["Ga", 0.5, 0.5, 0.1171], ["Ga", 0.6667, 0.8333, 0.1171], ["Ga", 0.5, 0.0, 0.1171], ["Ga", 0.6667, 0.3333, 0.1171], ["Ga", 0.8333, 0.6667, 0.1171], ["Ga", 0.8333, 0.1667, 0.1171], ["N", 0.1667, 0.6667, 0.1315], ["N", 0.3333, 1.0, 0.1315], ["N", 0.1667, 0.1667, 0.1315], ["N", 0.3333, 0.5, 0.1315], ["N", 0.5, 0.8333, 0.1315], ["N", 0.5, 0.3333, 0.1315], ["N", 0.6667, 0.6667, 0.1315], ["N", 0.8333, 1.0, 0.1315], ["N", 0.6667, 0.1667, 0.1315], ["N", 0.8333, 0.5, 0.1315], ["N", 0.0, 0.8333, 0.1315], ["N", 1.0, 0.3333, 0.1315], ["Ga", 0.1667, 0.6667, 0.1756], ["Ga", 0.3333, 1.0, 0.1756], ["Ga", 0.1667, 0.1667, 0.1756], ["Ga", 0.3333, 0.5, 0.1756], ["Ga", 0.5, 0.8333, 0.1756], ["Ga", 0.5, 0.3333, 0.1756], ["Ga", 0.6667, 0.6667, 0.1756], ["Ga", 0.8333, 1.0, 0.1756], ["Ga", 0.6667, 0.1667, 0.1756], ["Ga", 0.8333, 0.5, 0.1756], ["Ga", 0.0, 0.8333, 0.1756], ["Ga", 1.0, 0.3333, 0.1756], ["N", 0.0, 0.5, 0.19], ["N", 0.1667, 0.8333, 0.19], ["N", 0.0, 0.0, 0.19], ["N", 0.1667, 0.3333, 0.19], ["N", 0.3333, 0.6667, 0.19], ["N", 0.3333, 0.1667, 0.19], ["N", 0.5, 0.5, 0.19], ["N", 0.6667, 0.8333, 0.19], ["N", 0.5, 0.0, 0.19], ["N", 0.6667, 0.3333, 0.19], ["N", 0.8333, 0.6667, 0.19], ["N", 0.8333, 0.1667, 0.19], ["Ga", 0.0, 0.5, 0.2341], ["Ga", 0.1667, 0.8333, 0.2341], ["Ga", 0.0, 0.0, 0.2341], ["Ga", 0.1667, 0.3333, 0.2341], ["Ga", 0.3333, 0.6667, 0.2341], ["Ga", 0.3333, 0.1667, 0.2341], ["Ga", 0.5, 0.5, 0.2341], ["Ga", 0.6667, 0.8333, 0.2341], ["Ga", 0.5, 0.0, 0.2341], ["Ga", 0.6667, 0.3333, 0.2341], ["Ga", 0.8333, 0.6667, 0.2341], ["Ga", 0.8333, 0.1667, 0.2341], ["N", 0.1667, 0.6667, 0.2486], ["N", 0.3333, 1.0, 0.2486], ["N", 0.1667, 0.1667, 0.2486], ["N", 0.3333, 0.5, 0.2486], ["N", 0.5, 0.8333, 0.2486], ["N", 0.5, 0.3333, 0.2486], ["N", 0.6667, 0.6667, 0.2486], ["N", 0.8333, 1.0, 0.2486], ["N", 0.6667, 0.1667, 0.2486], ["N", 0.8333, 0.5, 0.2486], ["N", 0.0, 0.8333, 0.2486], ["N", 1.0, 0.3333, 0.2486], ["H", 0.3333, 1.0, 0.2716], ["H", 0.1667, 0.1667, 0.2716], ["H", 0.3333, 0.5, 0.2716], ["H", 0.5, 0.8333, 0.2716], ["H", 0.6667, 0.6667, 0.2716], ["H", 0.6667, 0.1667, 0.2716], ["H", 0.8333, 0.5, 0.2716], ["H", 0.0, 0.8333, 0.2716], ["H", 1.0, 0.3333, 0.2716], ["Hf", 0.6909, 0.2977, 0.823], ["O", 0.9607, 0.8661, 0.8447], ["Sc", 0.2684, 0.7997, 0.865], ["Sc", 0.1184, 0.8668, 0.8152], ["O", 0.4054, 0.0247, 0.9038], ["O", 0.8181, 0.0026, 0.7224], ["Hf", 0.351, 0.9996, 0.6977], ["Hf", 0.4966, 0.1679, 0.9363], ["Hf", 0.4146, 0.3687, 0.8124], ["O", 0.0741, 0.9984, 0.7898], ["O", 0.3684, 0.7455, 0.8992], ["O", 0.0623, 0.6999, 0.8467], ["O", 0.5051, 0.01, 0.6724], ["O", 0.3969, 0.5433, 0.7872], ["O", 0.3649, 0.0322, 0.7759], ["O", 0.2529, 0.2247, 0.8417], ["Sc", 0.9206, 0.9729, 0.7588], ["O", 0.4644, 0.8545, 0.8449], ["O", 0.6566, 0.5909, 0.7858], ["O", 0.0209, 0.0106, 0.9601], ["O", 0.1928, 0.8352, 0.6729], ["O", 0.8383, 0.1778, 0.6758], ["O", 0.99, 0.5116, 0.6741], ["O", 0.9983, 0.1627, 0.9067], ["O", 0.7111, 0.8412, 0.9599], ["O", 0.285, 0.9694, 0.8425], ["Sc", 0.3974, 0.6517, 0.826], ["O", 0.213, 0.5926, 0.8443], ["Hf", 0.8146, 0.4456, 0.9272], ["O", 0.4027, 0.1737, 0.7278], ["O", 0.3529, 0.1673, 0.6737], ["Sc", 0.6675, 0.0313, 0.7008], ["O", 0.5314, 0.3158, 0.8466], ["Sc", 0.8379, 0.1524, 0.8738], ["O", 0.9373, 0.1454, 0.7816], ["Sc", 0.3503, 0.5298, 0.9303], ["Hf", 0.7, 0.6759, 0.9391], ["O", 0.486, 0.4987, 0.6722], ["Hf", 0.484, 0.3516, 0.7002], ["O", 0.6278, 0.7756, 0.8383], ["Sc", 0.5619, 0.8116, 0.8821], ["O", 0.0437, 0.2809, 0.853], ["O", 0.1441, 0.836, 0.8984], ["Hf", 0.5765, 0.7029, 0.767], ["O", 0.4931, 0.0014, 0.9585], ["Hf", 0.647, 0.9671, 0.8181], ["O", 0.2474, 0.2767, 0.7834], ["O", 0.8646, 0.3125, 0.9036], ["O", 0.6646, 0.132, 0.8463], ["Hf", 0.7877, 0.8142, 0.6973], ["O", 0.5697, 0.6528, 0.9031], ["O", 0.368, 0.4183, 0.7254], ["Hf", 0.8134, 0.5833, 0.7583], ["Hf", 0.1837, 0.2741, 0.8834], ["Hf", 0.5707, 0.4751, 0.8799], ["O", 0.1555, 0.3063, 0.6731], ["Hf", 0.5599, 0.1849, 0.7565], ["O", 0.7453, 0.2334, 0.7299], ["Sc", 0.3649, 0.1274, 0.8688], ["O", 0.3433, 0.6798, 0.9579], ["O", 0.7539, 0.5775, 0.9062], ["O", 0.5164, 0.5355, 0.9583], ["O", 0.719, 0.9794, 0.8988], ["O", 0.9523, 0.5657, 0.7291], ["Hf", 0.0123, 0.1696, 0.6994], ["Sc", 0.0413, 0.471, 0.8719], ["Sc", 0.8137, 0.4033, 0.7007], ["O", 0.3792, 0.3909, 0.9002], ["O", 0.7474, 0.8658, 0.7868], ["Sc", 0.0273, 0.5672, 0.8087], ["O", 0.8213, 0.4189, 0.7829], ["Sc", 0.4005, 0.5866, 0.7002], ["O", 0.1805, 0.8493, 0.9582], ["O", 0.5015, 0.9985, 0.7299], ["O", 0.8172, 0.6137, 0.961], ["Sc", 0.0404, 0.1455, 0.8192], ["O", 0.4932, 0.8165, 0.7859], ["O", 0.5821, 0.7134, 0.7228], ["O", 0.0763, 0.4377, 0.7842], ["O", 0.1975, 0.3748, 0.9586], ["O", 0.5351, 0.2982, 0.7901], ["O", 0.7464, 0.5991, 0.8513], ["O", 0.8093, 0.6777, 0.674], ["O", 0.2238, 0.841, 0.7272], ["Sc", 0.0154, 0.3248, 0.9369], ["O", 0.5922, 0.321, 0.9045], ["Sc", 0.3352, 0.8347, 0.935], ["O", 0.966, 0.4619, 0.9577], ["Hf", 0.7866, 0.7448, 0.8215], ["O", 0.2948, 0.6507, 0.6736], ["O", 0.2114, 0.1125, 0.8969], ["Sc", 0.2235, 0.429, 0.7569], ["O", 0.8424, 0.7682, 0.7389], ["O", 0.3275, 0.1454, 0.9566], ["O", 0.9579, 0.9834, 0.6745], ["O", 0.8394, 0.0394, 0.836], ["O", 0.9151, 0.8493, 0.9143], ["Hf", 0.9434, 0.7253, 0.8811], ["Hf", 0.8981, 0.2876, 0.765], ["O", 0.2665, 0.6114, 0.7318], ["Sc", 0.3391, 0.8462, 0.7638], ["O", 0.6472, 0.3461, 0.6739], ["Hf", 0.144, 0.6584, 0.703], ["O", 0.4494, 0.509, 0.8444], ["O", 0.6545, 0.4202, 0.7304], ["O", 0.0325, 0.316, 0.7308], ["O", 0.8824, 0.4102, 0.8395], ["O", 0.1894, 0.7485, 0.793], ["O", 0.9244, 0.6939, 0.7951], ["O", 0.6693, 0.3091, 0.9599], ["O", 0.1676, 0.4404, 0.9032], ["O", 0.8651, 0.1564, 0.9598], ["Hf", 0.1308, 0.9673, 0.93], ["O", 0.9762, 0.5729, 0.8991], ["Sc", 0.2398, 0.116, 0.7611], ["Sc", 0.8576, 0.0043, 0.9334], ["O", 0.6793, 0.1456, 0.7887], ["O", 0.6556, 0.8575, 0.6732], ["O", 0.0946, 0.0913, 0.7309]]}, "definitions": "The barrier for holes is the channel's valence edge less the insulator's, and that for electrons is the insulator's conduction edge less the channel's. By our own rule, the glass's valence edge passes over one filled level for every 20 anions, which in oxides usually puts it 0.2 to 0.7 eV under the highest, and with nitrogen can put it further. Its conduction edge passes over up to as many empty levels that are spread over fewer than ten atoms.", "run_times": ["r²SCAN and HSE06 on the channel's crystal (4 atoms): 11 s on 16 vCPUs (Intel Xeon).", "melt, quench and vibrations of the glass with PET-MAD, 6 runs (99 atoms): 1,914 to 2,050 s each on 4 vCPUs (AMD EPYC).", "r²SCAN relaxation of the glass in the DFT code, 6 runs (99 atoms): 105 to 473 s each on 16 vCPUs (AMD EPYC, Intel Xeon).", "levels of the glass in the DFT code, once with HSE06 and twice with dielectric-dependent PBE0, 6 runs (99 atoms): 345 to 867 s each on 16 vCPUs (AMD EPYC, Intel Xeon).", "melt and quench of the insulator on the channel with PET-MAD, 10 runs (287 atoms): 755 to 1,766 s each on 16 vCPUs (AMD EPYC, Intel Xeon).", "r²SCAN relaxation of the stack in the DFT code, 10 runs (377 atoms): 460 to 949 s each on 16 vCPUs (AMD EPYC, Intel Xeon)."]}